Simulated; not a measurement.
{"formula": "Tl3U2PuSe6", "space_group": "C2/m", "property": "orbital make-up of the electronic states", "method": {"name": "r²SCAN+rVV10, with Löwdin's projections of the states", "program": "our DFT code", "known_error": "In our tests on 61 crystals, our DFT code and VASP agreed within 0.05 eV on a centre and 1 point on a share nine times in ten, but another choice of orbitals often changes a share by 10 to 60% of itself, and typically moves a centre by 0.1 eV, or by 0.3 for an early metal's d and 0.7 for a metal's p."}, "notes": ["Our DFT code projects the states on free atoms' orbitals, made orthogonal by Löwdin's method, and our own script averages over energy, so counts and shares are approximate.", "A shell's centre is the mean energy of the middle 80% of its filled states, over all its element's atoms, and its marks are the means around their 10% and 90% points. Its count includes its share of the bonds, so a formally empty shell has one too.", "Energies are from the valence-band top, and states are counted down to −12 eV, or −17 for Tl 6s, Tl 6p, U 6d, Pu 6d and Se 4p. A shell may have gaps between its marks, so its centre is a mean and needn't be a level. Weight in a distant band can pull a mark far out, and the centre too.", "In reality the 5f states of U and Pu are much changed by spin–orbit coupling and by correlation, which are left out, so their figures are only a rough guide.", "The shares of the highest filled and the lowest empty state are means over any states that are degenerate with them. Those within 0.3 eV can differ, since a flatter band nearby can outweigh that state.", "The rest of the states lies in shells that aren't named, such as most elements' outer s, or in no orbital, as between the atoms. Most metals' empty p shells aren't projected on, so their neighbours' counts and shares take in part of that weight.", "The d shells of U and Pu are wide enough to take in part of the neighbours' states, so their weight in the filled states can be too high.", "These states are calculated without spin–orbit coupling, which would split Se 4p and Tl 6p.", "The remaining notes are on the crystal's structure and ground state.", "A partly filled 5f shell has several states in r²SCAN, and a calculation can end in one that is up to 0.1 eV per atom above the lowest, with another gap and another ranking of the magnetic orders.", "The ground state's moments on uranium and plutonium are the spins alone, without the orbital moments that spin–orbit coupling brings. The real moments on uranium and plutonium, and their order, may be quite different, or they may vanish.", "r²SCAN puts the filled 5f levels of uranium and plutonium too high and the empty ones too low, so the real gap may be much wider than r²SCAN's.", "r²SCAN+rVV10 can choose the wrong magnetic order, or give one to a crystal that really has none."], "caution": "The crystal's structure or ground state is in some doubt; see the notes after the results.", "structure": {"cell": {"a": 7.325, "b": 12.675, "c": 8.107, "beta": 107.61}, "sites": [["Tl", "2a", 0, 0, 0], ["Tl", "4g", 0, 0.3335, 0], ["U", "4h", 0, 0.1666, 0.5], ["Pu", "2d", 0, 0.5, 0.5], ["Se", "4i", 0.2348, 0, 0.7107], ["Se", "8j", 0.2372, 0.3326, 0.7116]], "relaxed_in": "r²SCAN+rVV10", "starting_structure": "a calculated one from the Alexandria database"}, "values": {"filled_shells": {"Tl 6s": {"electrons_per_atom": 1.9, "centre_eV": -5.6, "lower_mark_eV": -7.0, "upper_mark_eV": -2.3}, "Tl 6p": {"electrons_per_atom": 0.9, "centre_eV": null, "lower_mark_eV": null, "upper_mark_eV": -2.6}, "U 6d": {"electrons_per_atom": 2.1, "centre_eV": null, "lower_mark_eV": null, "upper_mark_eV": -2.1}, "U 5f": {"electrons_per_atom": 3.1, "centre_eV": -0.57, "lower_mark_eV": -2.5, "upper_mark_eV": -0.2}, "Pu 6d": {"electrons_per_atom": 2.0, "centre_eV": null, "lower_mark_eV": null, "upper_mark_eV": -1.9}, "Pu 5f": {"electrons_per_atom": 5.4, "centre_eV": -1.06, "lower_mark_eV": -2.2, "upper_mark_eV": -0.5}, "Se 4p": {"electrons_per_atom": 4.4, "centre_eV": -3.39, "lower_mark_eV": -5.0, "upper_mark_eV": -2.3}}, "shares_within_0.3_eV_of_the_valence_band_top_percent": {"U 5f": 75, "Pu 5f": 11, "Se 4p": 6, "U 6d": 3, "Pu 6d": 3, "Tl 6p": 1, "the rest": 1}, "shares_within_0.3_eV_of_the_conduction_band_bottom_percent": {"Pu 5f": 72, "U 5f": 12, "U 6d": 6, "Se 4p": 6, "Tl 6p": 2, "Pu 6d": 1, "the rest": 1}, "shares_of_the_highest_filled_state_percent": {"U 5f": 75, "Se 4p": 11, "Pu 5f": 8, "U 6d": 3, "Tl 6p": 1, "Pu 6d": 1, "the rest": 1}, "shares_of_the_lowest_empty_state_percent": {"Pu 5f": 74, "U 6d": 10, "U 5f": 7, "Se 4p": 4, "Tl 6p": 3, "Pu 6d": 1, "the rest": 1}, "other_spins_edge_below_the_valence_band_top_eV": 1.29, "other_spins_edge_above_the_conduction_band_bottom_eV": 0.81, "top_and_bottom_have_opposite_spins": false}, "ground_state": {"method": "r²SCAN+rVV10", "program": "our DFT code", "energy_above_hull_meV_per_atom": 3, "magnetic_order": "ferromagnetic", "kind_of_order_is_decided_in_this_method": false}, "notes_on_the_results": {"notes": ["Part of Tl 6p lies far down, among the s bands, which pull its lower mark down to −13.4 eV, and can pull its centre too, which comes out at −5.12 eV, so neither is given as a value.", "Part of U 6d lies far down, among the s bands, which pull its lower mark down to −13.2 eV, and can pull its centre too, which comes out at −4.64 eV, so neither is given as a value.", "Part of Pu 6d lies far down, among the s bands, which pull its lower mark down to −13.5 eV, and can pull its centre too, which comes out at −5.06 eV, so neither is given as a value.", "The remaining notes are on the crystal's structure and ground state.", "The magnetic order is undecided, since the states that were compared may fill their orbitals differently."]}, "run_times": {"this_property": ["Our DFT code, r²SCAN+rVV10 single point with density of states (12 atoms, 100 k-points, 567-point k-mesh for the density of states, spin-polarised): 6.6 min on 16 vCPUs (Intel Xeon)."]}}